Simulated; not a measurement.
{"material": "SnSSe (Se–Sn–S from the bottom) on SnSSe (S–Sn–Se from the bottom), parallel", "series": ["One layer on SnSSe (S–Sn–Se from the bottom), parallel, on a common lattice: the upper layer changes", "SnSSe (Se–Sn–S from the bottom) on one layer, parallel, on a common lattice: the lower layer changes", "Bilayers of one compound, octahedral (T), with a centre of inversion: the compound changes"], "method": "Plane-wave PAW DFT in VASP, with static nuclei and a dipole correction, for a free-standing stack. It's relaxed in r²SCAN+rVV10 at 380 eV and 12×12 k-points, and again in each of rev-vdW-DF2, optB86b-vdW and LDA, on that method's own lattice. The lattice is the lone layer's. HSE06-D3(BJ) gives single points on the r²SCAN+rVV10 structures, at 350 eV and 9×9 k-points. Levels are generalised Kohn–Sham ones, on the mesh and the lines of symmetry, or for HSE06 on its mesh and at the main method's edges and valleys. Spin–orbit coupling is left out unless it's named, and starts with spin were tried in r²SCAN+rVV10. Each layer's type of structure is assumed, and it may never have been made in that form. The whole upper layer is shifted along the cell's long diagonal, and at each shift only its mean place in the plane is held. Each stacking keeps its symmetry, which in the hollows is threefold. Barriers and stresses are read from a Fourier series through those energies and slopes. Real bilayers switch by moving their walls, so the barrier gives no coercive field. The FFT grids are set by hand, so that compared runs share them, and VASP warns wherever one is under its accurate size.", "definitions": "In the eclipsed stacking the facing anions lie over each other, and the hollow ones are a third and two thirds of the cell's long diagonal from it. A stacking's letters are its planes' sites from the bottom, with capitals for the anions and a space between layers. Two layers are parallel if the sites run the same way from the first plane of each to its second. The binding energy is against the layers alone on the same lattice, per area of one interface, and a spacing is between the facing planes of atoms.", "known_errors": ["Against measurements, r²SCAN+rVV10's mean absolute error, as a share of their mean, is 16% for the steps of BN's and four dichalcogenides' parallel stacks of 2 to 6 layers (chiefly Wang et al., arXiv:2108.07659, and Cao et al., arXiv:2407.20303; 14 values, mostly too low; 18% in changes between like cases, with 13 of 16 the right way; mark met); 2.8% for a BN bilayer's steps up to 1.7 GPa (arXiv:2609.30491; 5 values, mostly too high; 13% in changes between like cases, with 10 of 10 the right way; mark met); 6% for the splittings at K between the layers of WSe₂ (2 values; 36% in changes between like cases, with 1 of 1 the right way; mark met); 7% for bilayers' shear modes (10 values, mostly too low; 29% in changes between like cases, with 4 of 4 the right way; mark met); 6% for their breathing modes (7 values, mostly too low; 48% in changes between like cases, with 5 of 5 the right way; mark met); 51% for a shear wall's width in WS₂ (Weston et al., arXiv:1911.12664, who don't define it; 1 value, too high; mark missed); 0.3% for hexagonal layers' lattice constants, against their bulk crystals' (11 values, mostly too high; 2.2% in changes between like cases, with 53 of 53 the right way; mark met); 1.6% for the distances between layers' middles, against their bulk crystals' (13 values, mostly too high; 3.4% in changes between like cases, with 67 of 67 the right way; mark met). The marks are our own, and were set beforehand.", "Barriers and binding energies weren't checked against measurements. In an early sample of these bilayers, the bridge's energy differs from the RPA's by 6% (40 cases, and 30% at worst) in r²SCAN+rVV10, and by 77% (40 cases, mostly above, and 124% at worst) in HSE06-D3(BJ). Neither the RPA nor HSE06-D3(BJ) has its own spacings, on which that energy depends steeply.", "The LDA has no long-range dispersion. Its binding energies in an early sample of bilayers differ from r²SCAN+rVV10's by 34% (144 cases, mostly below, and 50% at worst).", "In an early sample, Quantum ESPRESSO differs from VASP by 7% (47 cases, mostly below, and at worst −9.9 against +1.9 mV) in the step, and 11% (56 cases, mostly below, and 18% at worst) in the bridge's energy. Each such percentage is the sum of the differences' sizes over the sum of the values'. A later case can differ by more than the sample's worst.", "A Janus layer's own step differs between the codes through Quantum ESPRESSO's potentials, which were made for PBE. In one MoSSe layer its step is 11% under VASP's with PseudoDojo's and 5% over with SG15's, while harder potentials move VASP's by under 2%.", "Band edges and gaps weren't checked against measurements. These methods' gaps, HSE06's included, are usually under a free layer's quasiparticle gap."], "layers_from_the_bottom": [{"layer": "SnSSe (S–Sn–Se from the bottom)", "structure": "octahedral (T)", "r²SCAN+rVV10": {"own_lattice_constant_A": 3.736, "strain_percent": 0.0, "size_of_its_own_step_V": 0.301}}, {"layer": "SnSSe (Se–Sn–S from the bottom)", "structure": "octahedral (T)", "r²SCAN+rVV10": {"own_lattice_constant_A": 3.736, "strain_percent": 0.0, "size_of_its_own_step_V": 0.301}}], "symmetry": "The pair has a centre of inversion at every shift, so no stacking has a dipole, and it isn't a sliding ferroelectric.", "lattice_constant_A": {"r²SCAN+rVV10": 3.736, "rev-vdW-DF2": 3.758, "optB86b-vdW": 3.751, "LDA": 3.696}, "binding_energy_in_the_lower_hollow_meV_per_A2": {"r²SCAN+rVV10": 16.05, "LDA": 12.55}, "stackings": {"first hollow": {"sites": "AbC AbC", "spacing_A": {"r²SCAN+rVV10": 3.189, "rev-vdW-DF2": 3.008, "optB86b-vdW": 3.021, "LDA": 2.845}, "upward_force_left_on_the_upper_layer_eV_per_A_per_cell": {"HSE06-D3(BJ)": -0.106}, "shear_mode_of_rigid_layers_per_cm": {"r²SCAN+rVV10": 16.4, "optB86b-vdW": 18.5, "LDA": 21.1}, "breathing_mode_of_rigid_layers_per_cm": {"r²SCAN+rVV10": 28.2, "rev-vdW-DF2": 28.7, "optB86b-vdW": 28.7, "LDA": 31.0}, "gap_eV": {"r²SCAN+rVV10": 1.219, "rev-vdW-DF2": 0.752, "rev-vdW-DF2 with spin–orbit coupling": 0.617, "optB86b-vdW": 0.766, "LDA": 0.731, "HSE06": 1.633}, "valence_and_conduction_edges_against_the_vacuum_above_eV": {"r²SCAN+rVV10": [-6.634, -5.415], "rev-vdW-DF2": [-6.455, -5.703], "rev-vdW-DF2 with spin–orbit coupling": [-6.316, -5.699], "optB86b-vdW": [-6.408, -5.642], "LDA": [-6.362, -5.631], "HSE06": [-6.866, -5.232]}, "their_places": {"r²SCAN+rVV10": ["0.12 of the way from Γ to M, with 50% and 50% on the layers from the bottom", "M, with 50% and 50% on the layers from the bottom"], "rev-vdW-DF2 with spin–orbit coupling": ["Γ, with 50% and 50% on the layers from the bottom", "M, with 50% and 50% on the layers from the bottom"], "HSE06": ["0.12 of the way from Γ to M, with 50% and 50% on the layers from the bottom", "M, with 50% and 50% on the layers from the bottom"]}}, "second hollow": {"sites": "AbC BcA", "energy_over_the_first_hollow_meV_per_cell": {"r²SCAN+rVV10": 11.16, "LDA": 30.91, "HSE06-D3(BJ)": 18.07}, "spacing_A": {"r²SCAN+rVV10": 3.259, "rev-vdW-DF2": 3.147, "optB86b-vdW": 3.152, "LDA": 3.006}, "upward_force_left_on_the_upper_layer_eV_per_A_per_cell": {"HSE06-D3(BJ)": -0.099}, "shear_mode_of_rigid_layers_per_cm": {"r²SCAN+rVV10": 13.9, "optB86b-vdW": 13.8, "LDA": 14.7}, "breathing_mode_of_rigid_layers_per_cm": {"r²SCAN+rVV10": 27.8, "rev-vdW-DF2": 27.9, "optB86b-vdW": 28.0, "LDA": 28.8}, "gap_eV": {"r²SCAN+rVV10": 1.046, "rev-vdW-DF2": 0.566, "rev-vdW-DF2 with spin–orbit coupling": 0.431, "optB86b-vdW": 0.584, "LDA": 0.494, "HSE06": 1.459}, "valence_and_conduction_edges_against_the_vacuum_above_eV": {"r²SCAN+rVV10": [-6.633, -5.588], "rev-vdW-DF2": [-6.458, -5.893], "rev-vdW-DF2 with spin–orbit coupling": [-6.318, -5.887], "optB86b-vdW": [-6.409, -5.825], "LDA": [-6.369, -5.875], "HSE06": [-6.864, -5.406]}, "their_places": {"r²SCAN+rVV10": ["0.08 of the way from Γ to M, with 50% and 50% on the layers from the bottom", "M, with 50% and 50% on the layers from the bottom"], "rev-vdW-DF2 with spin–orbit coupling": ["Γ, with 50% and 50% on the layers from the bottom", "M, with 50% and 50% on the layers from the bottom"], "HSE06": ["0.08 of the way from Γ to M, with 50% and 50% on the layers from the bottom", "M, with 50% and 50% on the layers from the bottom"]}}, "bridge": {"sites": "midway between the hollows", "energy_over_the_first_hollow_meV_per_cell": {"r²SCAN+rVV10": 19.98, "LDA": 33.49, "HSE06-D3(BJ)": 31.79}, "spacing_A": {"r²SCAN+rVV10": 3.33, "LDA": 3.058}, "upward_force_left_on_the_upper_layer_eV_per_A_per_cell": {"HSE06-D3(BJ)": -0.094}}, "eclipsed": {"sites": "AbC CaB", "energy_over_the_first_hollow_meV_per_cell": {"r²SCAN+rVV10": 75.33, "LDA": 88.2, "HSE06-D3(BJ)": 123.68}, "spacing_A": {"r²SCAN+rVV10": 3.865, "rev-vdW-DF2": 3.757, "optB86b-vdW": 3.754, "LDA": 3.686}, "upward_force_left_on_the_upper_layer_eV_per_A_per_cell": {"HSE06-D3(BJ)": -0.077}}}, "sliding_between_the_hollows": {"methods_agree_on_the_lower_hollow": "yes", "barrier_from_the_lower_hollow_meV_per_cell": {"r²SCAN+rVV10": 20.6, "LDA": 37.37}, "barrier_from_the_lower_hollow_meV_per_A2": {"r²SCAN+rVV10": 1.704, "LDA": 3.159}, "barrier_from_the_higher_hollow_meV_per_cell": {"r²SCAN+rVV10": 9.44, "LDA": 6.46}, "largest_shear_stress_out_of_the_lower_hollow_MPa": {"r²SCAN+rVV10": 355.0, "LDA": 575.0}}, "r²SCAN+rVV10_along_the_long_diagonal": {"shift_from_the_eclipsed_stacking_A": [0.0, 1.079, 2.157, 2.696, 3.236, 3.775, 4.314, 5.393], "energy_meV_per_cell": [75.33, 48.17, 0.0, 9.96, 19.98, 17.61, 11.16, 50.54], "spacing_A": [3.865, 3.594, 3.189, 3.256, 3.33, 3.314, 3.259, 3.613]}, "r²SCAN+rVV10_structure_in_the_first_hollow": {"cell_A": [[3.2357, -1.8681, 0.0], [3.2357, 1.8681, 0.0], [0.0, 0.0, 24.0]], "fractional_positions": {"S": "0.0000 0.0000 0.3065; 0.6667 0.6667 0.6935", "Sn": "0.3333 0.3333 0.3668; 0.3333 0.3333 0.6332", "Se": "0.6667 0.6667 0.4336; 0.0000 0.0000 0.5664"}}, "run_times": ["r²SCAN+rVV10 relaxation in VASP, 6 runs (3 to 6 atoms): 120 to 410 s each on 8 vCPUs (AMD EPYC).", "r²SCAN+rVV10 relaxation in VASP, 6 runs (6 atoms): 236 to 394 s each on 16 vCPUs (AMD EPYC).", "r²SCAN+rVV10 single point and bands in VASP, 2 runs (6 atoms): 126 to 129 s each on 16 vCPUs (AMD EPYC, Intel Xeon).", "r²SCAN+rVV10 single points in VASP, 2 runs (6 atoms): 384 to 543 s each on 8 vCPUs (AMD EPYC, Intel Xeon).", "rev-vdW-DF2 relaxation in VASP, 10 runs (3 to 6 atoms): 70 to 358 s each on 8 vCPUs (AMD EPYC, Intel Xeon).", "rev-vdW-DF2 single point and bands in VASP, 2 runs (6 atoms): 95 to 97 s each on 8 vCPUs (AMD EPYC, Intel Xeon).", "rev-vdW-DF2 single point and bands with spin–orbit coupling in VASP, 2 runs (6 atoms): 186 to 192 s each on 16 vCPUs (AMD EPYC, Intel Xeon).", "rev-vdW-DF2 single points in VASP, 2 runs (6 atoms): 162 to 196 s each on 8 vCPUs (AMD EPYC).", "optB86b-vdW relaxation in VASP, 10 runs (3 to 6 atoms): 31 to 299 s each on 8 vCPUs (AMD EPYC, Intel Xeon).", "optB86b-vdW single point and bands in VASP, 2 runs (6 atoms): 86 to 130 s each on 8 vCPUs (AMD EPYC).", "optB86b-vdW single points in VASP, 2 runs (6 atoms): 178 to 197 s each on 8 vCPUs (AMD EPYC).", "LDA relaxation in VASP, 10 runs (3 to 6 atoms): 21 to 219 s each on 8 vCPUs (AMD EPYC, Intel Xeon).", "LDA single point and bands in VASP, 2 runs (6 atoms): 95 to 129 s each on 8 vCPUs (AMD EPYC).", "LDA single points in VASP, 2 runs (6 atoms): 191 to 203 s each on 8 vCPUs (AMD EPYC).", "HSE06-D3(BJ) single point in VASP, 4 runs (6 atoms): 644 to 1,308 s each on 32 vCPUs (AMD EPYC, Intel Xeon).", "r²SCAN+rVV10 single points with spin in VASP, 2 runs (6 atoms): 280 to 332 s each on 8 vCPUs (AMD EPYC).", "r²SCAN+rVV10 single points of the layers, together and alone, in VASP, 2 runs (6 atoms): 209 to 236 s each on 8 vCPUs (AMD EPYC)."]}